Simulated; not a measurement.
{"fragment": "acac", "formula": "C5H7O2", "abbreviations": {"acac": "acetylacetonate, C5H7O2"}, "face": "RuAl(100)", "about": "Part of a network of reactions for the thermal atomic layer deposition of RuAl on itself. The slab was cut from the crystal at rev-vdW-DF2's lattice (a = 2.993 Å), and is 8.8 Å thick, with its lowest 57% of atoms held and Al outermost. In rev-vdW-DF2 it had the lowest surface energy of 8 endings of 5 low-index faces that aren't polar, each in its smallest cell, at chemical potentials midway between those of the film's equilibria with its two neighbouring solids. In rev-vdW-DF2's tests of this slab with Cl, CO and an adatom, a finer k-mesh than the energies' moved an energy of adsorption by up to 0.02 eV (0.9%), a wider cell (where the site was the same) by 0.02 eV (0.9%), and more held layers by 0.02 eV (1.2%), where the percentages are of those energies' mean size.", "method": "Plane-wave PAW DFT. rev-vdW-DF2 made the structures and vibrations, from starts that learned potentials proposed, and r²SCAN+rVV10, optB88-vdW and RPBE are single points on those structures. optB88-vdW is close kin to rev-vdW-DF2, so their agreement shows little, and RPBE has no dispersion, so it binds large fragments too weakly. A star marks what is adsorbed. Each fragment is alone in its cell on a clean face, where a film that grows is crowded and rough. Energies are electronic, with no zero-point energy unless they say so. The slab is Al48Ru36, with its lowest 48 atoms held, in a cell of 1.07 nm² by 27.5 Å, with a dipole correction. Its k-mesh is 2×2 shifted for structures and 3×3 for energies, which are extrapolated from a Gaussian smearing of 0.2 eV. Each energy had a search for lower electronic states. rev-vdW-DF2's also tested for a magnet, and the other methods have spin only where it found one. Free molecules and solids were relaxed in rev-vdW-DF2 too, in cells and meshes of their own, and each method has one cutoff for them and the slab. Atoms count as bonded within 1.22 times the sum of their covalent radii plus 0.1 Å, and hollows of different stacking aren't told apart. Wavenumbers are with the slab held still, so by the reduced mass the stretch of a bond to one of its atoms is too low, by up to about half where that atom is much the lighter.", "search": "The learned potential PET-MAD relaxed 64 starts, which were made by docking it at random sites. It then tried 32 changes to the lowest. Another learned potential relaxed 96 more starts. DFT relaxed 5 of the proposed structures.", "known_errors": ["Against 9 binding energies of H, O and small molecules on Ru, Rh and Ir, derived from measurements, the mean absolute error was 0.33 eV (29% of the mean size) in rev-vdW-DF2, 0.49 (43%) in r²SCAN+rVV10, 0.33 (29%) in optB88-vdW and 0.29 (25%) in RPBE. In rev-vdW-DF2, all of them were too strong. RPBE's error is mostly that of NH₃ and two alkanes, which it binds too weakly or not at all. In rev-vdW-DF2, 7 differences between them of over 0.2 eV (0.61 on average) were 25% off, and 100% had the right sign. So rev-vdW-DF2 missed our pass mark (0.2 eV and 25%, with differences under 50% off and 85% right in sign). Trends between faces are barely tested. No measured case had a halogen, a precursor or a large ligand, or was on Mo or a compound.", "A random 75 early fragments were searched again, about three times as hard and from another seed. In rev-vdW-DF2 that found a state over 0.1 eV lower (3% of a mean formation energy) in 6 of them, by at most 0.8 eV. The larger ones among them had had about 50 to 65 starts on PET-MAD, where later ones have 112."], "formation_energy_eV": {"reaction": "5 CH4(g) + 2 H2O(g) → acac* + 8.5 H2(g)", "rev-vdW-DF2": 2.84, "r²SCAN+rVV10": 3.68, "optB88-vdW": 2.51, "RPBE": 4.8, "range": "2.29 eV, 66% of their mean size (1.17 eV without RPBE)", "signs": "agree"}, "in_rev-vdW-DF2": {"bonded": "O to 1 Al (×2); C to 1 Al (×2)", "bonds_to_the_slab_Å": {"O6–Al(s)": [1.8], "C7–Al(s)": [2.54], "C9–Al(s)": [2.1], "O14–Al(s)": [1.77]}, "own_bonds_Å": {"C1–C5": 1.51, "C5–O6": 1.33, "C5–C7": 1.39, "C7–C9": 1.5, "C9–C10": 1.53, "C9–O14": 1.43}, "bader_charge_e": -2.33, "bader_charges_e": {"C1": 0.02, "C5": 0.57, "O6": -1.35, "C7": -0.24, "C9": -0.02, "C10": 0.03, "O14": -1.3}, "work_function_eV": {"clean": 3.36, "with_it": 3.93}, "largest_move_of_a_slab_atom_Å": 0.2, "poses_and_their_eV_above_it_on_the_structures_mesh": [["O to 1 Al (×2); C to 1 Al (×2)", 0.0], ["O to 1 Al (×2)", 0.01], ["O to 1 Al (×2)", 0.02]], "structure_Å": "C1 0.00 0.00 3.19; H2 0.61 0.68 2.58; H3 0.61 -0.25 4.08; H4 -0.91 0.52 3.53; C5 -0.29 -1.27 2.44; O6 0.79 -1.86 1.95; C7 -1.59 -1.76 2.36; H8 -2.33 -1.12 2.86; C9 -2.11 -3.13 2.03; C10 -3.05 -3.62 3.13; H11 -3.50 -4.58 2.83; H12 -3.86 -2.91 3.32; H13 -2.49 -3.79 4.07; O14 -1.07 -4.10 1.85; Al(s) 1.01 -2.17 0.18; Al(s) -1.48 -0.57 0.12; Al(s) -3.07 -2.98 0.17; Al(s) -0.68 -4.59 0.19"}, "run_times": ["a search for a fragment's poses with the learned potential PET-MAD (98 atoms): 300 s on 16 vCPUs (AMD EPYC).", "relaxations with a learned potential, and not DFT (98 atoms): 14 s on one shared H100.", "rev-vdW-DF2 relaxation of a slab, 6 runs (84 to 98 atoms): 28 to 238 s each on 16 vCPUs (AMD EPYC).", "rev-vdW-DF2 single point on a slab, with a search for lower electronic states, 4 runs (84 to 98 atoms): 16 to 397 s each on 16 vCPUs (AMD EPYC, Intel Xeon).", "r²SCAN+rVV10 single point on a slab, with a search for lower electronic states, 2 runs (84 to 98 atoms): 105 to 126 s each on 16 vCPUs (AMD EPYC).", "optB88-vdW single point on a slab, with a search for lower electronic states, 2 runs (84 to 98 atoms): 30 to 67 s each on 16 vCPUs (AMD EPYC).", "RPBE single point on a slab, with a search for lower electronic states, 2 runs (84 to 98 atoms): 25 to 52 s each on 16 vCPUs (AMD EPYC).", "rev-vdW-DF2 force constants of an adsorbate by finite differences in the DFT code, 3 runs (98 atoms): 445 to 652 s each on 16 vCPUs (AMD EPYC, Intel Xeon)."]}